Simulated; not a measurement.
{"formula": "Bi2Mo2O9", "space_group": "P2_1/c", "property": "the electronic and static permittivities, Born charges and optical vibrations at Γ", "method": {"name": "the dielectric response, starting from the crystal as relaxed in r²SCANh", "program": "our DFT code", "run_in": "r²SCANh", "by_quantity": ["birefringence: r²SCANh, of the electrons alone, at long wavelengths; in size", "refractive index: r²SCANh, of the electrons alone, at long wavelengths"], "in_general": "Perturbation theory gives the electronic permittivity and, except in most magnets, the Born charges. Where it can't take the ground state's functional, another stands in. Harmonic vibrations give the ions' part. Against measurements, r²SCAN's electronic permittivity was typically 5% off (HSE06's 2%), at worst 31% high or 66% low, and the top frequency 3%. Across 120 crystals, r²SCAN's static permittivity was typically 4% off below 20, and 21% above. Our DFT code gives the electrons' response and force constants. A repeat uses VASP. Our own scripts take slopes where runs give only forces or Berry phases, impose symmetry and sum rules, find the modes, and apply Gonze and Lee's formulas.", "caveats": ["Those differ slightly, which adds to the error of any difference between the runs, and can by itself fail a check."]}, "caution": "Some of these results are doubtful; see the notes after them.", "structure": {"cell": {"a": 11.863, "b": 10.813, "c": 16.827, "beta": 134.61}, "sites": [["Bi", "4e", 0.004, 0.1234, 0.2436], ["Bi", "4e", 0.3399, 0.6212, 0.2528], ["Bi", "4e", 0.3449, 0.623, 0.6044], ["Bi", "4e", 0.3584, 0.1199, 0.6], ["Mo", "4e", 0.004, 0.6263, 0.921], ["Mo", "4e", 0.0081, 0.6278, 0.5894], ["Mo", "4e", 0.3276, 0.6224, 0.9173], ["Mo", "4e", 0.3376, 0.1327, 0.9212], ["O", "4e", 0.0807, 0.2433, 0.6792], ["O", "4e", 0.0812, 0.508, 0.899], ["O", "4e", 0.0907, 0.0071, 0.9061], ["O", "4e", 0.0982, 0.7415, 0.6953], ["O", "4e", 0.1354, 0.2047, 0.0355], ["O", "4e", 0.1491, 0.056, 0.599], ["O", "4e", 0.1586, 0.5645, 0.6022], ["O", "4e", 0.1687, 0.6871, 0.0576], ["O", "4e", 0.2074, 0.5122, 0.8098], ["O", "4e", 0.2157, 0.2539, 0.898], ["O", "4e", 0.2178, 0.7426, 0.9082], ["O", "4e", 0.2256, 0.0127, 0.8231], ["O", "4e", 0.429, 0.5456, 0.0437], ["O", "4e", 0.4425, 0.0685, 0.0565], ["O", "4e", 0.4539, 0.6905, 0.9066], ["O", "4e", 0.459, 0.186, 0.9055], ["O", "4e", 0.4659, 0.7359, 0.7531], ["O", "4e", 0.4735, 0.0076, 0.7475]], "relaxed_in": "r²SCANh", "starting_structure": "a measured one from the Crystallography Open Database"}, "values": {"electronic_permittivity": 4.68, "static_permittivity": null, "refractive_index": 2.164, "birefringence": 0.04, "lowest_optical_vibration_at_Γ_in_cm⁻¹": null, "highest_vibration_at_Γ_without_the_longitudinal_shift_in_cm⁻¹": null, "highest_vibration_at_Γ_with_the_longitudinal_shift_in_cm⁻¹": null}, "notes_on_the_results": {"notes": ["Our DFT code calculated the response to a field by perturbation theory in r²SCANh, for the relaxed crystal. The field's k-mesh was a little too coarse. So the response is corrected by two thirds of the change that r²SCAN shows from that mesh to a converged one, since HSE06's electronic permittivity changed by about that share in our tests. Uncorrected, its mean is 4.60.", "Electronic permittivity ε∞, with the ions held: 4.76 along b, and from 4.58 to 4.71 in the plane of a and c, with a mean of 4.68. Well below the gap and above the vibrations, the mean gives a refractive index of 2.164, and the birefringence is 0.040.", "Born charges in e, as means over directions, with their range over an element's sites: Bi +4.97 to +6.02, Mo +4.99 to +5.38, O −2.64 to −1.72.", "The run for the vibrations at Γ was stopped at our time limit, so neither they nor the static permittivity are given."], "on_the_method": {"caveats": ["Our DFT code calculated the response to a field by perturbation theory in r²SCANh, for the relaxed crystal. The field's k-mesh was a little too coarse. So the response is corrected by two thirds of the change that r²SCAN shows from that mesh to a converged one, since HSE06's electronic permittivity changed by about that share in our tests."]}}, "run_times": {"this_calculation": ["Our DFT code, r²SCANh DFPT Γ-point phonons with their ground state, unfinished (104 atoms, 2 k-points): 15 h on 32 vCPUs (AMD EPYC).", "Our DFT code, r²SCANh single point (104 atoms, 2 k-points): 61 s on 16 vCPUs (AMD EPYC).", "Our DFT code, r²SCANh DFPT permittivity and Born charges with their ground state (104 atoms, 2 k-points): 54 min on 32 vCPUs (AMD EPYC).", "Our DFT code, r²SCAN DFPT permittivity and Born charges with their ground state (104 atoms, 2 k-points): 12 min on 16 vCPUs (AMD EPYC).", "Our DFT code, r²SCAN DFPT permittivity and Born charges with their ground state (104 atoms, 8 k-points, further k-points of its own for the field's response): 2.5 min on 16 vCPUs (AMD EPYC).", "Together these used 513 vCPU-hours."]}}